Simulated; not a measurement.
{"formula": "Nb3Sb(PO4)6", "space_group": "R3", "property": "second-order optical susceptibility", "method": {"name": "r²SCAN perturbation theory to third order, for the electrons at low frequency with the ions held", "program": "The DFT code, with our own scripts for the figures over directions", "known_error": "In our tests on 17 crystals with gaps over 1.5 eV in r²SCAN, a main entry was typically 15% from the one measured with infrared light and at worst 3 times it, in NaNO₂, and small entries were far rougher."}, "notes": ["The response has local fields but no excitons, and keeps r²SCAN's own gap, which is about 2.0 eV on its k-mesh, though a mesh can miss the band edges.", "d is half of χ⁽²⁾, in Voigt's notation with x along a and z along c. Symmetry, and Kleinman's at low frequency, gives the entries that aren't listed, and all change sign in the inverted crystal.", "A powder's d is Kurtz and Perry's root mean square over orientations, which ignores phase matching. The largest d is a size, without its sign.", "Miller's ratio is the powder's d over the cube of the mean linear susceptibility.", "The values leave out spin–orbit coupling.", "The remaining notes are on the crystal's structure and ground state.", "The gap in r²SCAN is typically 20 to 30% too narrow, by our tests."], "values": {"powder_d_pm_per_V": 4.06, "largest_d_with_pump_and_harmonic_polarised_alike_pm_per_V": 5.87, "light_polarised_for_that_d": "at θ = 74° from z and φ = −33° from x", "d_pm_per_V": {"d22": -4.84, "d33": 4.02, "d31": -2.11, "d11": 0.76}, "refractive_indices_for_light_polarised": {"across c": 1.893, "along c": 1.851}, "miller_ratio_pm_per_V": 0.25}, "structure": {"cell": {"a": 8.743, "c": 22.339}, "sites": [["Nb", "3a", 0, 0, 0], ["Nb", "3a", 0, 0, 0.2188], ["Nb", "3a", 0, 0, 0.4984], ["Sb", "3a", 0, 0, 0.7199], ["P", "9b", 0.0005, 0.2842, 0.608], ["P", "9b", 0.024, 0.7451, 0.1081], ["O", "9b", 0.0195, 0.1949, 0.5511], ["O", "9b", 0.0456, 0.851, 0.1655], ["O", "9b", 0.0772, 0.8702, 0.0534], ["O", "9b", 0.0866, 0.8262, 0.7698], ["O", "9b", 0.149, 0.4656, 0.9306], ["O", "9b", 0.1746, 0.4441, 0.3268], ["O", "9b", 0.1642, 0.6868, 0.1142], ["O", "9b", 0.1824, 0.4525, 0.6195]], "relaxed_in": "r²SCAN", "starting_structure": "a calculated one from the Alexandria database"}, "ground_state": {"method": "r²SCAN", "program": "dft", "energy_above_hull_meV_per_atom": 0, "magnetic_order": "none"}, "run_times": {"this_property": ["r²SCAN DFPT Raman tensors and χ⁽²⁾ with their ground state (34 atoms, 3×3×3 k-mesh, further k-points of its own for the field's response): 3.2 min on 16 vCPUs (AMD EPYC)."]}}